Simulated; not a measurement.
{"title": "A matched pair for the selective deposition of SiGe or Ge: GeCl₄, with no inhibitor, on H-terminated Si(110) and on SiO₂", "precursor": "GeCl₄ [germanium tetrachloride]", "series": ["Selective deposition: GeCl₄ [germanium tetrachloride], with no inhibitor, on two surfaces. The first is each member in turn, and the second is amorphous SiO₂ with 4.1 OH per nm²", "Selective deposition: each precursor, with no inhibitor, on two surfaces. The first is Si(110), with one H on each top Si atom, and the second is amorphous SiO₂ with 4.1 OH per nm²"], "method": "Plane-wave PAW DFT, on periodic slabs. Learned potentials quenched any glass and proposed the poses and paths, and r²SCAN+rVV10 refined the lowest, so it gives the structures, bond lengths and charges. The other functionals' energies are single points on those structures, with hybrids only where the slab has a gap. A lower pose or path may exist, and only a few sorts of first reaction were searched.", "known_errors": "Such calculations failed our test of whether they predict a measured selectivity. A kinetic rule, which we fixed beforehand, turned their energies into a call of growth on one surface, on the other, or with no selectivity. It was right for 22 of 50 published cases (44%), where always saying “no selectivity” is right for 25. Of the 25 selective cases it got 6 and had 3 backwards, and it called 9 of the other 25 selective. Where all the functionals agreed it was right for 19 of 38. On 24 further cases it got 11, as does that same guess. This tests the slabs, the energies and that rule together, and says nothing of any one energy's accuracy. The simpler comparisons of rates that are given here weren't tested themselves, and neither they nor the methods' agreement should be read as a forecast of whether or where a film grows. Each surface is one small, ideal patch, which is taken to stay as it is. A rate is that of the most reactive site that was found, however scarce, so a face with few such sites can seem as reactive as one with many. Steps, grain boundaries, dirt, later reactions, the precursor's decomposition in the gas and the growth of nuclei are left out, so a ratio of first steps' rates isn't a film's selectivity. This method's transition states missed our check against measurements: r²SCAN+rVV10 put 18 of 19, mostly of small molecules on silicon and metals, lower against the gas than experiments do, and was off by 0.38 eV on average (76% of their mean size, or 3.7 decades in a rate at 250 °C), and rev-vdW-DF2 by 0.30 eV (59%). A second check judged r²SCAN+rVV10's mean errors by pass marks that we fixed beforehand. Its measurements are mostly of small molecules, and its desorptions mostly of weakly bound ones, near 200 K. The 55 free-energy barriers to desorption from metals were 22% off, mostly too high, which passes, but is no better than guessing one value for all (rev-vdW-DF2 was 30% off, mostly too low, and misses). Without Au and Ag r²SCAN+rVV10's error is 32%, which would miss. The 31 on bare oxides and graphite were 18% off, which passes (rev-vdW-DF2 was 29% off, and misses). The 20 prefactors of desorption were 1.5 decades off, mostly too high, which only just passes, but is no better than guessing one value for all. The 16 free-energy barriers to a first reaction on metals were 26% off, mostly too low, which misses (rev-vdW-DF2 was 26% off, mostly too low, and misses). The 14 free-energy barriers to a layer's decomposition on metals were 51% off, mostly too high, which misses, and is no better than guessing one value for all (rev-vdW-DF2 was 50% off, and misses). The worst was four times too high, in a perfect layer that left its fragments no free site, and 3 more layers gave no value. The 10 chances that a precursor reacts at a collision were 4.2 decades off, too high in 8, which misses, and is no better than guessing one value for all (rev-vdW-DF2 was 4.0 decades off, too high in 8, and misses). About half of those references are our estimates from the dose that saturates a face, whereas the calculation is for its best site. The 12 chances that H₂ or CH₄ reacts at a collision with a metal were 1.6 decades off, too high in 12, which passes (rev-vdW-DF2 was 1.0 decades off, too high in 10, and passes). The 43 full layers' densities were 27% off, which misses. On metals the outcome was right for 42 of 43 molecules that react on heating, and 18 of 27 that leave whole, which misses. Another 5 of its slowest cases hadn't ended. No rate was checked for a precursor of Mo, Ru or Hf, on a native oxide, or for any precursor on a layer. The SiO₂ slab isn't in its lowest form. The values here count from the slab as it was prepared, unless they say otherwise.", "definitions": "Energies are electronic ones, in eV, with no zero-point term. A binding energy, a top and a reaction energy count from the surface and the molecule apart, and are negative where they lie lower. A reaction's top is its highest saddle, or what stands in for one, and its products may lie higher still. Its barrier is that top above the whole molecule's bound state, as it's given. No barrier was searched between that state and the gas or a path's start, so the desorption barrier is taken as the binding's size. A reaction's values are those of the site where its path was followed, and its product may lie lower at another. A table of the fastest reaction's rates takes each method's own fastest at each temperature. A star marks what is bound to the surface, and ·H a molecule or ligand that has taken up a hydrogen.", "rates": {"about": "Rates are by transition-state theory, from each named method's energies on r²SCAN+rVV10's structures, with a value for each temperature. The spread is the range of the methods' logarithms. rev-vdW-DF2 and optB88-vdW are close kin, so their agreement shows little. Gases are ideal, with their translation, rigid rotation, symmetry number and spin. Calculated vibrations are r²SCAN+rVV10's harmonic ones, of the whole molecule and of the surface's light atoms that it engages. A small imaginary one counts as real, and any under 50 cm⁻¹ is raised to that. Estimated vibrations come from a rule of ours, which turns a gas's rigid motions into soft vibrations and is fitted to calculated ones, so their prefactors are only typical ones. On 919 calculated states, most of them outside that fit, it misses the free energy's thermal part by 12% on average (about 13-fold in a rate at 280 °C), and by far more with bulky ligands, so it's shifted to match a like calculated state where there is one. Every site is taken to cover 0.2 nm², to match the calculated one, to ignore its neighbours and to trap each molecule that strikes it while it's empty. Desorption follows from that by detailed balance. “At once” marks a constant over kT/h, about 10¹³ s⁻¹, where this theory fails and no spread is given. A reaction's rate is how fast an unreacted site is converted for good, if that were its only reaction. A product can fall back until its by-product leaves, or until a further step uses it up, which is assumed to take a second. Only the time that a site spends unreacted is counted, so a rate can exceed that step's. The rate includes the wait for a molecule, so it can't exceed the collisions, and methods that all reach that limit may still differ on the barrier. Tunnelling, other conformers and a weakly bound molecule's free gliding are left out, so the spread isn't the whole error. These are single steps on an ideal face, and not rates of growth.", "celsius": [400, 500, 600], "pressures_Pa": {"precursor": 10}}, "surfaces": {"H-terminated Si(110)": {"is": "Si(110), with one H on each top Si atom", "slab's_band_edges_from_the_vacuum_eV": {"r²SCAN+rVV10": {"highest_filled": -5.3, "lowest_empty": -3.23}, "HSE06-D3(BJ)": {"highest_filled": -5.52, "lowest_empty": -3.02}}}, "SiO₂": {"is": "amorphous SiO₂ with 4.1 OH per nm²", "note": "This is one patch of 1.5 nm² of one glass, whose sites differ from each other and from other patches'. It has strained small rings, and hollows about 5 Å deep.", "its_form_here": "These are the values of another form of the surface, 0.02 eV below the prepared one in r²SCAN+rVV10, to which it relaxed once a molecule was taken off.", "slab's_band_edges_from_the_vacuum_eV": {"r²SCAN+rVV10": {"highest_filled": -7.93, "lowest_empty": -1.73}, "HSE06-D3(BJ)": {"highest_filled": -8.87, "lowest_empty": -1.55}}}}, "precursor_on_the_clean_surfaces": {"H-terminated Si(110)": {"cell": "1.25 nm², 84 atoms before the gas, 2×2 k-points and 510 eV", "whole_molecule": {"held_by": "no bond or hydrogen bond, going by distances", "shortest_distances_Å": {"its Ge to the face's H": 3.22}, "binding_energy_eV": {"r²SCAN+rVV10": -0.31, "rev-vdW-DF2": -0.31, "optB88-vdW": -0.44, "HSE06-D3(BJ)": -0.43, "ωB97M-V": -0.38, "spread": "0.13 eV (42%)"}, "vibrations": "calculated", "desorption": {"log10_rate_constant_per_second": {"r²SCAN+rVV10": ["at once", "at once", "at once"], "rev-vdW-DF2": ["at once", "at once", "at once"], "optB88-vdW": ["at once", "at once", "at once"], "HSE06-D3(BJ)": ["at once", "at once", "at once"], "ωB97M-V": ["at once", "at once", "at once"]}}}, "fastest_reaction_by_r²SCAN+rVV10_at_500_C": {"equation": "Si–H* + GeCl₄ → Si–Cl* + GeHCl₃", "sort": "a swap of its Cl for the hydrogen of the face's Si–H", "lengths_at_its_top_Å": {"Si–H, parting": 1.67, "Si–Cl, forming": 2.7, "Ge–H, forming": 1.76}, "barrier_eV": {"r²SCAN+rVV10": 1.75, "rev-vdW-DF2": 1.61, "optB88-vdW": 1.64, "HSE06-D3(BJ)": 1.75, "ωB97M-V": 2.0, "spread": "0.39 eV (22%)"}, "top_eV": {"r²SCAN+rVV10": 1.44, "rev-vdW-DF2": 1.3, "optB88-vdW": 1.2, "HSE06-D3(BJ)": 1.32, "ωB97M-V": 1.62, "spread": "0.42 eV (29%)"}, "reaction_energy_with_the_by_product_in_the_gas_eV": {"r²SCAN+rVV10": -0.38, "rev-vdW-DF2": -0.41, "optB88-vdW": -0.42, "HSE06-D3(BJ)": -0.44, "ωB97M-V": -0.43, "spread": "0.06 eV (16%)"}, "desorption_barrier_of_the_by_product_eV": {"r²SCAN+rVV10": 0.31, "rev-vdW-DF2": 0.31, "optB88-vdW": 0.43, "HSE06-D3(BJ)": 0.44, "ωB97M-V": 0.38, "spread": "0.13 eV (42%)"}, "vibrations": "calculated", "log10_prefactor_per_second_at_500_C": 12.1}, "log10_rate_of_the_fastest_reaction_per_site_per_second": {"r²SCAN+rVV10": [-11.0, -9.5, -8.3], "rev-vdW-DF2": [-9.9, -8.5, -7.5], "optB88-vdW": [-9.2, -7.9, -7.0], "HSE06-D3(BJ)": [-10.1, -8.7, -7.6], "ωB97M-V": [-12.3, -10.6, -9.3], "spread": [3.1, 2.7, 2.3]}, "other_reactions": [{"equation": "Si–H* + GeCl₄ → Si–GeCl₃* + HCl", "r²SCAN+rVV10": {"top_eV": 2.04, "reaction_energy_with_the_by_product_in_the_gas_eV": 0.07}}, {"equation": "GeCl₄ → GeCl₃* + Cl*, opening one of the face's Si–Si bonds", "no_result": "DFT followed it, but its top, its product or its rate was unsound, so its values are left out. As calculated it wasn't clearly faster than those that are given, though it might be."}]}, "SiO₂": {"cell": "1.45 nm², 101 atoms before the gas, 1×1 k-points and 540 eV", "whole_molecule": {"held_by": "1 hydrogen bond between its Cl and the face's H", "shortest_distances_Å": {"its Cl to the face's H": 2.28}, "bader_charge_of_the_bound_molecule_e": 0.04, "binding_energy_eV": {"r²SCAN+rVV10": -0.61, "rev-vdW-DF2": -0.56, "optB88-vdW": -0.81, "HSE06-D3(BJ)": -0.77, "ωB97M-V": -0.64, "spread": "0.25 eV (41%)"}, "vibrations": "calculated", "desorption": {"log10_prefactor_per_second_at_500_C": 15.5, "log10_rate_constant_per_second": {"r²SCAN+rVV10": [12.2, 12.6, 12.9], "rev-vdW-DF2": [12.6, 13.0, 13.2], "optB88-vdW": [10.7, 11.3, 11.8], "HSE06-D3(BJ)": [11.0, 11.6, 12.0], "ωB97M-V": [12.0, 12.4, 12.8], "spread": [1.9, 1.7, 1.4]}}}, "fastest_reaction_by_r²SCAN+rVV10_at_500_C": {"equation": "O–H* + GeCl₄ → O–GeCl₃* + HCl", "sort": "exchange of its Cl with the face's O–H", "lengths_at_its_top_Å": {"O–H, parting": 0.99, "Ge–Cl, parting": 2.64, "H–Cl, forming": 2.06, "Ge–O, forming": 1.89}, "barrier_eV": {"r²SCAN+rVV10": 0.99, "rev-vdW-DF2": 1.03, "optB88-vdW": 1.16, "HSE06-D3(BJ)": 1.19, "ωB97M-V": 1.14, "spread": "0.20 eV (20%)"}, "top_eV": {"r²SCAN+rVV10": 0.38, "rev-vdW-DF2": 0.47, "optB88-vdW": 0.35, "HSE06-D3(BJ)": 0.41, "ωB97M-V": 0.5, "spread": "0.15 eV (39%)"}, "reaction_energy_with_the_by_product_in_the_gas_eV": {"r²SCAN+rVV10": 0.16, "rev-vdW-DF2": 0.21, "optB88-vdW": 0.1, "HSE06-D3(BJ)": 0.11, "ωB97M-V": 0.09, "spread": "0.12 eV (75%)"}, "desorption_barrier_of_the_by_product_eV": {"r²SCAN+rVV10": 0.38, "rev-vdW-DF2": 0.32, "optB88-vdW": 0.38, "HSE06-D3(BJ)": 0.36, "ωB97M-V": 0.32, "spread": "0.06 eV (16%)"}, "vibrations": "calculated", "log10_prefactor_per_second_at_500_C": 11.5}, "log10_rate_of_the_fastest_reaction_per_site_per_second": {"r²SCAN+rVV10": [-3.1, -2.7, -2.4], "rev-vdW-DF2": [-3.8, -3.3, -3.0], "optB88-vdW": [-2.9, -2.5, -2.2], "HSE06-D3(BJ)": [-3.4, -2.9, -2.6], "ωB97M-V": [-4.0, -3.5, -3.1], "spread": [1.1, 1.0, 0.9]}}}, "run_times": {"about": "Measured hours of all the calculations that this pair draws on, most of which other records share. A card is a GPU.", "programs": ["dft", "dft", "PET-MAD-S 1.6.0", "simple-dftd3 1.7"], "r²SCAN+rVV10": {"core_hours": 401.62}, "rev-vdW-DF2": {"core_hours": 8.21}, "optB88-vdW": {"core_hours": 9.07}, "HSE06-D3(BJ)": {"core_hours": 50.44}, "ωB97M-V": {"core_hours": 95.66, "card_hours": 0.01}, "searches, and other runs": {"core_hours": 78.23, "card_hours": 0.11}}}